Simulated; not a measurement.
{"series": "Hyperfine couplings: oxygen vacancies in amorphous In–Ga–Zn oxide (In:Ga:Zn = 2:3:1)", "what_changes": "the site", "about": "These values are gathered from the members' own records, and the series may have further members that aren't given here. A pair of members is compared in the methods that have both. The methods disagree on it if two put it in opposite orders, each by more than any stated margin, and it's otherwise too close to tell if one is within that margin. Signs are counted likewise. A percentage is null where the mean size is within the margin. Agreement between methods doesn't show that they're right.", "quantities": [{"quantity": "the standard deviation of the whole ESR pattern at charge +1, in mT", "methods_and_checks": ["Plane-wave PAW DFT in VASP 6.6.1, with the potentials In_d, Ga_d_GW, Zn, O and H, at 450 eV, in a periodic amorphous cell of about 72 metal atoms, made self-consistent at the one k-point (¼, ¼, ¼). Each run begins with a rough one in PBEsol, which in a charged cell gives a BRMIX warning, as it starts from neutral atoms. Every run is a single point at a structure that r²SCAN relaxed in our DFT code, in a cell that a learned potential had quenched. A defect's structure is a minimum from a search about one site. It needn't be the lowest there, nor its charge the stable one. The cell has one defect for about 100 O, and a uniform background cancels any charge. Its O are matched to the perfect film's by the least movement, which also names any vacant site, and a distance from the defect is from the nearest of that site and its H. r²SCAN and LAK are meta-GGAs, and HSE06 is a screened hybrid. A hyperfine coupling, as ESR or ENDOR sees it, is between the cell's one unpaired electron and a nucleus, with the atoms at rest, scalar relativity and no spin–orbit coupling. It has an isotropic (Fermi contact) part and a dipolar one, and its principal values include both. The core's polarisation is included for O, and left out for the metals. The nuclear g-factors are 5.586 for ¹H, −0.758 for ¹⁷O, 1.231 for ¹¹⁵In, 1.344 for ⁶⁹Ga and 0.350 for ⁶⁷Zn, from PySCF's table. An atom's spin is that within its own sphere, so the atoms' spins add up to less than one, and H's small sphere holds only about 37% of a neutral H atom's. The spread is the share of the atoms over which the spin lies, by the participation ratio of their spins' sizes. The pattern's standard deviation is that in field of all the ESR lines together, resolved splittings included, from the couplings of all the cell's In, Ga and H, taken as those isotopes, over all directions, at a g of 2 and in a much greater field. It isn't one line's width, and where one nucleus gives most of it, ESR may see separate lines. In, Ga and Zn count as bonded to O within 2.65, 2.35 and 2.5 Å, and to H within 2.45, 2.2 and 2.25, and H to O within 1.3. Such a form is almost never the stable one, and many sites have none. Of about 2,100, 99% lay over the mean of the two neighbouring charges in HSE06, and a neutral H atom by 1.7 to 3.2 eV. In eight small radicals in r²SCAN, each element's largest principal values were on average within 3% of those of PySCF with all electrons. In another, whose spin lies in a p orbital of O, r²SCAN's isotropic part there was 50% too large, and HSE06's 4%. At a Zn with spin in its d shell, the core's term that is left out can exceed the isotropic coupling. In six defects' cells in r²SCAN, four k-points moved the largest isotropic coupling by at most 3%, though in three the gap closed, so a larger cell, which wasn't tried, might not hold the electron so. LAK's and HSE06's values are at r²SCAN's structure, and would differ at their own. No second code has repeated a film. Against the largest principal values at ten nuclei, of interstitial Zn in ZnSe, H in CaF₂, muonium in MgO and the radicals ZnH, GaO and InO, HSE06's median miss was 5%, with eight within 30%, which passes our bars of 15% and three quarters. r²SCAN's was 5%, and LAK's 6%. But the only Ga and In among them, in GaO and InO, were 46 and 68% too small in HSE06, 30 and 44% in r²SCAN, and 10 and 12% in LAK. We found no measured coupling of a vacancy, or in a film."], "members": [{"member": "cell 1, site 162", "r²SCAN": 108.1, "LAK": 109.4, "HSE06": 109.4}, {"member": "cell 1, site 86", "r²SCAN": 138.0, "LAK": 133.8, "HSE06": 147.3}, {"member": "cell 2, site 117", "r²SCAN": 79.3, "LAK": 80.4, "HSE06": 81.0}, {"member": "cell 2, site 132", "r²SCAN": 555.2, "LAK": 574.1, "HSE06": 588.6}, {"member": "cell 2, site 158", "note": "Its form is shallow in r²SCAN, and may ionise in a larger cell.", "r²SCAN": 596.2, "LAK": 621.6, "HSE06": 655.1}, {"member": "cell 3, site 101", "note": "Its form is shallow in r²SCAN, and may ionise in a larger cell.", "r²SCAN": 108.9, "LAK": 114.9, "HSE06": 114.2}, {"member": "cell 3, site 127", "r²SCAN": 94.9, "LAK": 88.8, "HSE06": 97.8}, {"member": "cell 3, site 137", "note": "Its form relaxes to another structure in HSE06.", "r²SCAN": 11.5, "LAK": 9.0, "HSE06": 9.3}, {"member": "cell 4, site 146", "r²SCAN": 96.2, "LAK": 98.7, "HSE06": 96.4}, {"member": "cell 4, site 163", "note": "Its form is shallow in r²SCAN, and may ionise in a larger cell. Its form lies over another that a wider search found at its site.", "r²SCAN": 555.3, "LAK": 580.6, "HSE06": 611.3}, {"member": "cell 4, site 163, from a later search", "note": "Its form is shallow in r²SCAN, and may ionise in a larger cell.", "r²SCAN": 603.5, "LAK": 622.9, "HSE06": 654.0}, {"member": "cell 4, site 168", "r²SCAN": 220.6, "LAK": 213.6, "HSE06": 236.0}, {"member": "cell 5, site 104", "note": "Its form is shallow in r²SCAN, and may ionise in a larger cell.", "r²SCAN": 79.8, "LAK": 78.1, "HSE06": 80.4}, {"member": "cell 5, site 122", "note": "Its form is shallow in r²SCAN, and may ionise in a larger cell.", "r²SCAN": 91.8, "LAK": 91.0, "HSE06": 93.6}, {"member": "cell 5, site 98", "r²SCAN": 280.6, "LAK": 280.8, "HSE06": 294.9}, {"member": "cell 6, site 103", "r²SCAN": 94.8, "LAK": 89.5, "HSE06": 100.3}, {"member": "cell 6, site 116", "r²SCAN": 41.0, "LAK": 41.2, "HSE06": 42.0}, {"member": "cell 6, site 147", "r²SCAN": 109.5, "LAK": 110.6, "HSE06": 112.4}, {"member": "cell 6, site 72", "note": "Its form lies over another that a wider search found at its site.", "r²SCAN": 106.7, "LAK": 106.4, "HSE06": 108.8}, {"member": "cell 6, site 72, from a later search", "r²SCAN": 168.7, "LAK": 154.4, "HSE06": 176.8}, {"member": "cell 7, site 124", "r²SCAN": 201.9, "LAK": 191.9, "HSE06": 217.7}, {"member": "cell 7, site 93", "r²SCAN": 295.8, "LAK": 298.9, "HSE06": 310.0}, {"member": "cell 7, site 98", "note": "Its form is shallow in r²SCAN, and may ionise in a larger cell.", "r²SCAN": 90.0, "LAK": 91.2, "HSE06": 91.0}, {"member": "cell 8, site 117", "note": "Its form lies over another that a wider search found at its site.", "r²SCAN": 144.7, "LAK": 137.5, "HSE06": 155.5}, {"member": "cell 8, site 117, from a later search", "note": "Its form is shallow in r²SCAN, and may ionise in a larger cell.", "r²SCAN": 322.4, "LAK": 321.3, "HSE06": 352.1}, {"member": "cell 8, site 119", "r²SCAN": 684.0, "LAK": 709.8, "HSE06": 720.9}, {"member": "cell 8, site 164", "note": "Its form lies over another that a wider search found at its site.", "r²SCAN": 100.6, "LAK": 98.3, "HSE06": 106.2}, {"member": "cell 8, site 164, from a later search", "note": "Its form is shallow in r²SCAN, and may ionise in a larger cell.", "r²SCAN": 116.9, "LAK": 119.3, "HSE06": 120.9}], "agreement": {"margin": 1.0, "all methods": {"on_each_member's_sign": {"agree": 28, "disagree": 0}, "on_each_pair's_order": {"agree": 363, "disagree": 7, "too_close_to_tell": 8}}, "LAK against r²SCAN": {"on_each_member's_sign": {"agree": 28, "disagree": 0}, "on_each_pair's_order": {"agree": 367, "disagree": 4, "too_close_to_tell": 7}, "mean_difference": 2.54, "mean_absolute_difference_as_percent_of_the_mean_size": 3.2, "mean_absolute_difference_in_changes_between_members_as_percent_of_their_mean_size": 5.6}, "HSE06 against r²SCAN": {"on_each_member's_sign": {"agree": 28, "disagree": 0}, "on_each_pair's_order": {"agree": 369, "disagree": 3, "too_close_to_tell": 6}, "mean_difference": 13.8, "mean_absolute_difference_as_percent_of_the_mean_size": 6.4, "mean_absolute_difference_in_changes_between_members_as_percent_of_their_mean_size": 9.0}}}, {"quantity": "⁶⁹Ga's isotropic coupling at the metal with the most spin at charge +1, in MHz", "methods_and_checks": ["Plane-wave PAW DFT in VASP 6.6.1, with the potentials In_d, Ga_d_GW, Zn, O and H, at 450 eV, in a periodic amorphous cell of about 72 metal atoms, made self-consistent at the one k-point (¼, ¼, ¼). Each run begins with a rough one in PBEsol, which in a charged cell gives a BRMIX warning, as it starts from neutral atoms. Every run is a single point at a structure that r²SCAN relaxed in our DFT code, in a cell that a learned potential had quenched. A defect's structure is a minimum from a search about one site. It needn't be the lowest there, nor its charge the stable one. The cell has one defect for about 100 O, and a uniform background cancels any charge. Its O are matched to the perfect film's by the least movement, which also names any vacant site, and a distance from the defect is from the nearest of that site and its H. r²SCAN and LAK are meta-GGAs, and HSE06 is a screened hybrid. A hyperfine coupling, as ESR or ENDOR sees it, is between the cell's one unpaired electron and a nucleus, with the atoms at rest, scalar relativity and no spin–orbit coupling. It has an isotropic (Fermi contact) part and a dipolar one, and its principal values include both. The core's polarisation is included for O, and left out for the metals. The nuclear g-factors are 5.586 for ¹H, −0.758 for ¹⁷O, 1.231 for ¹¹⁵In, 1.344 for ⁶⁹Ga and 0.350 for ⁶⁷Zn, from PySCF's table. An atom's spin is that within its own sphere, so the atoms' spins add up to less than one, and H's small sphere holds only about 37% of a neutral H atom's. The spread is the share of the atoms over which the spin lies, by the participation ratio of their spins' sizes. The pattern's standard deviation is that in field of all the ESR lines together, resolved splittings included, from the couplings of all the cell's In, Ga and H, taken as those isotopes, over all directions, at a g of 2 and in a much greater field. It isn't one line's width, and where one nucleus gives most of it, ESR may see separate lines. In, Ga and Zn count as bonded to O within 2.65, 2.35 and 2.5 Å, and to H within 2.45, 2.2 and 2.25, and H to O within 1.3. Such a form is almost never the stable one, and many sites have none. Of about 2,100, 99% lay over the mean of the two neighbouring charges in HSE06, and a neutral H atom by 1.7 to 3.2 eV. In eight small radicals in r²SCAN, each element's largest principal values were on average within 3% of those of PySCF with all electrons. In another, whose spin lies in a p orbital of O, r²SCAN's isotropic part there was 50% too large, and HSE06's 4%. At a Zn with spin in its d shell, the core's term that is left out can exceed the isotropic coupling. In six defects' cells in r²SCAN, four k-points moved the largest isotropic coupling by at most 3%, though in three the gap closed, so a larger cell, which wasn't tried, might not hold the electron so. LAK's and HSE06's values are at r²SCAN's structure, and would differ at their own. No second code has repeated a film. Against the largest principal values at ten nuclei, of interstitial Zn in ZnSe, H in CaF₂, muonium in MgO and the radicals ZnH, GaO and InO, HSE06's median miss was 5%, with eight within 30%, which passes our bars of 15% and three quarters. r²SCAN's was 5%, and LAK's 6%. But the only Ga and In among them, in GaO and InO, were 46 and 68% too small in HSE06, 30 and 44% in r²SCAN, and 10 and 12% in LAK. We found no measured coupling of a vacancy, or in a film."], "members": [{"member": "cell 1, site 162, Ga 37 (3 O)", "r²SCAN": 2557.0, "LAK": 2650.0, "HSE06": 2575.0}, {"member": "cell 1, site 86, Ga 29 (3 O)", "r²SCAN": 1337.0, "LAK": 1384.0, "HSE06": 1355.0}, {"member": "cell 2, site 117, Ga 29 (3 O)", "r²SCAN": 1926.0, "LAK": 1976.0, "HSE06": 1968.0}, {"member": "cell 3, site 101, Ga 52 (3 O)", "note": "Its form is shallow in r²SCAN, and may ionise in a larger cell.", "r²SCAN": 2655.0, "LAK": 2835.0, "HSE06": 2811.0}, {"member": "cell 3, site 127, Ga 44 (4 O)", "r²SCAN": 1574.0, "LAK": 1633.0, "HSE06": 1603.0}, {"member": "cell 4, site 146, Ga 59 (3 O)", "r²SCAN": 2271.0, "LAK": 2401.0, "HSE06": 2285.0}, {"member": "cell 5, site 104, Ga 48 (3 O)", "note": "Its form is shallow in r²SCAN, and may ionise in a larger cell.", "r²SCAN": 1752.0, "LAK": 1814.0, "HSE06": 1762.0}, {"member": "cell 5, site 122, Ga 28 (4 O)", "note": "Its form is shallow in r²SCAN, and may ionise in a larger cell.", "r²SCAN": 1927.0, "LAK": 2049.0, "HSE06": 2017.0}, {"member": "cell 6, site 103, Ga 24 (3 O)", "r²SCAN": 1272.0, "LAK": 1313.0, "HSE06": 1282.0}, {"member": "cell 6, site 116, Ga 52 (3 O)", "r²SCAN": 820.0, "LAK": 815.0, "HSE06": 818.0}, {"member": "cell 6, site 147, Ga 29 (3 O)", "r²SCAN": 2560.0, "LAK": 2656.0, "HSE06": 2623.0}, {"member": "cell 6, site 72, Ga 54 (3 O)", "note": "Its form lies over another that a wider search found at its site.", "r²SCAN": 2474.0, "LAK": 2542.0, "HSE06": 2522.0}, {"member": "cell 6, site 72, from a later search, Ga 46 (3 O)", "r²SCAN": 945.0, "LAK": 944.0, "HSE06": 923.0}, {"member": "cell 7, site 124, Ga 27 (3 O)", "r²SCAN": 1088.0, "LAK": 1106.0, "HSE06": 1069.0}, {"member": "cell 7, site 98, Ga 50 (3 O)", "note": "Its form is shallow in r²SCAN, and may ionise in a larger cell.", "r²SCAN": 2093.0, "LAK": 2179.0, "HSE06": 2157.0}, {"member": "cell 8, site 117, Ga 36 (3 O)", "note": "Its form lies over another that a wider search found at its site.", "r²SCAN": 1148.0, "LAK": 1175.0, "HSE06": 1122.0}, {"member": "cell 8, site 164, Ga 40 (3 O)", "note": "Its form lies over another that a wider search found at its site.", "r²SCAN": 1991.0, "LAK": 2074.0, "HSE06": 2023.0}, {"member": "cell 8, site 164, from a later search, Ga 40 (3 O)", "note": "Its form is shallow in r²SCAN, and may ionise in a larger cell.", "r²SCAN": 2572.0, "LAK": 2762.0, "HSE06": 2669.0}], "agreement": {"margin": 10.0, "all methods": {"on_each_member's_sign": {"agree": 18, "disagree": 0}, "on_each_pair's_order": {"agree": 150, "disagree": 0, "too_close_to_tell": 3}}, "LAK against r²SCAN": {"on_each_member's_sign": {"agree": 18, "disagree": 0}, "on_each_pair's_order": {"agree": 151, "disagree": 0, "too_close_to_tell": 2}, "mean_difference": 74.8, "mean_absolute_difference_as_percent_of_the_mean_size": 4.1, "mean_absolute_difference_in_changes_between_members_as_percent_of_their_mean_size": 8.7}, "HSE06 against r²SCAN": {"on_each_member's_sign": {"agree": 18, "disagree": 0}, "on_each_pair's_order": {"agree": 150, "disagree": 0, "too_close_to_tell": 3}, "mean_difference": 34.6, "mean_absolute_difference_as_percent_of_the_mean_size": 2.3, "mean_absolute_difference_in_changes_between_members_as_percent_of_their_mean_size": 7.2}}}, {"quantity": "¹¹⁵In's isotropic coupling at the metal with the most spin at charge +1, in MHz", "methods_and_checks": ["Plane-wave PAW DFT in VASP 6.6.1, with the potentials In_d, Ga_d_GW, Zn, O and H, at 450 eV, in a periodic amorphous cell of about 72 metal atoms, made self-consistent at the one k-point (¼, ¼, ¼). Each run begins with a rough one in PBEsol, which in a charged cell gives a BRMIX warning, as it starts from neutral atoms. Every run is a single point at a structure that r²SCAN relaxed in our DFT code, in a cell that a learned potential had quenched. A defect's structure is a minimum from a search about one site. It needn't be the lowest there, nor its charge the stable one. The cell has one defect for about 100 O, and a uniform background cancels any charge. Its O are matched to the perfect film's by the least movement, which also names any vacant site, and a distance from the defect is from the nearest of that site and its H. r²SCAN and LAK are meta-GGAs, and HSE06 is a screened hybrid. A hyperfine coupling, as ESR or ENDOR sees it, is between the cell's one unpaired electron and a nucleus, with the atoms at rest, scalar relativity and no spin–orbit coupling. It has an isotropic (Fermi contact) part and a dipolar one, and its principal values include both. The core's polarisation is included for O, and left out for the metals. The nuclear g-factors are 5.586 for ¹H, −0.758 for ¹⁷O, 1.231 for ¹¹⁵In, 1.344 for ⁶⁹Ga and 0.350 for ⁶⁷Zn, from PySCF's table. An atom's spin is that within its own sphere, so the atoms' spins add up to less than one, and H's small sphere holds only about 37% of a neutral H atom's. The spread is the share of the atoms over which the spin lies, by the participation ratio of their spins' sizes. The pattern's standard deviation is that in field of all the ESR lines together, resolved splittings included, from the couplings of all the cell's In, Ga and H, taken as those isotopes, over all directions, at a g of 2 and in a much greater field. It isn't one line's width, and where one nucleus gives most of it, ESR may see separate lines. In, Ga and Zn count as bonded to O within 2.65, 2.35 and 2.5 Å, and to H within 2.45, 2.2 and 2.25, and H to O within 1.3. Such a form is almost never the stable one, and many sites have none. Of about 2,100, 99% lay over the mean of the two neighbouring charges in HSE06, and a neutral H atom by 1.7 to 3.2 eV. In eight small radicals in r²SCAN, each element's largest principal values were on average within 3% of those of PySCF with all electrons. In another, whose spin lies in a p orbital of O, r²SCAN's isotropic part there was 50% too large, and HSE06's 4%. At a Zn with spin in its d shell, the core's term that is left out can exceed the isotropic coupling. In six defects' cells in r²SCAN, four k-points moved the largest isotropic coupling by at most 3%, though in three the gap closed, so a larger cell, which wasn't tried, might not hold the electron so. LAK's and HSE06's values are at r²SCAN's structure, and would differ at their own. No second code has repeated a film. Against the largest principal values at ten nuclei, of interstitial Zn in ZnSe, H in CaF₂, muonium in MgO and the radicals ZnH, GaO and InO, HSE06's median miss was 5%, with eight within 30%, which passes our bars of 15% and three quarters. r²SCAN's was 5%, and LAK's 6%. But the only Ga and In among them, in GaO and InO, were 46 and 68% too small in HSE06, 30 and 44% in r²SCAN, and 10 and 12% in LAK. We found no measured coupling of a vacancy, or in a film."], "members": [{"member": "cell 2, site 132, In 16 (4 O)", "r²SCAN": 5402.0, "LAK": 5589.0, "HSE06": 5731.0}, {"member": "cell 2, site 158, In 23 (4 O)", "note": "Its form is shallow in r²SCAN, and may ionise in a larger cell.", "r²SCAN": 5795.0, "LAK": 6049.0, "HSE06": 6373.0}, {"member": "cell 4, site 163, In 0 (4 O)", "note": "Its form is shallow in r²SCAN, and may ionise in a larger cell. Its form lies over another that a wider search found at its site.", "r²SCAN": 5407.0, "LAK": 5655.0, "HSE06": 5954.0}, {"member": "cell 4, site 163, from a later search, In 0 (5 O)", "note": "Its form is shallow in r²SCAN, and may ionise in a larger cell.", "r²SCAN": 5878.0, "LAK": 6068.0, "HSE06": 6372.0}, {"member": "cell 4, site 168, In 21 (4 O)", "r²SCAN": 2129.0, "LAK": 2060.0, "HSE06": 2281.0}, {"member": "cell 5, site 98, In 3 (4 O)", "r²SCAN": 2561.0, "LAK": 2592.0, "HSE06": 2697.0}, {"member": "cell 7, site 93, In 10 (3 O)", "r²SCAN": 2831.0, "LAK": 2880.0, "HSE06": 2971.0}, {"member": "cell 8, site 117, from a later search, In 14 (5 O)", "note": "Its form is shallow in r²SCAN, and may ionise in a larger cell.", "r²SCAN": 3098.0, "LAK": 3102.0, "HSE06": 3395.0}, {"member": "cell 8, site 119, In 20 (4 O)", "r²SCAN": 6663.0, "LAK": 6915.0, "HSE06": 7023.0}], "agreement": {"margin": 10.0, "all methods": {"on_each_member's_sign": {"agree": 9, "disagree": 0}, "on_each_pair's_order": {"agree": 34, "disagree": 0, "too_close_to_tell": 2}}, "LAK against r²SCAN": {"on_each_member's_sign": {"agree": 9, "disagree": 0}, "on_each_pair's_order": {"agree": 35, "disagree": 0, "too_close_to_tell": 1}, "mean_difference": 127.0, "mean_absolute_difference_as_percent_of_the_mean_size": 3.2, "mean_absolute_difference_in_changes_between_members_as_percent_of_their_mean_size": 7.2}, "HSE06 against r²SCAN": {"on_each_member's_sign": {"agree": 9, "disagree": 0}, "on_each_pair's_order": {"agree": 34, "disagree": 0, "too_close_to_tell": 2}, "mean_difference": 337.0, "mean_absolute_difference_as_percent_of_the_mean_size": 7.6, "mean_absolute_difference_in_changes_between_members_as_percent_of_their_mean_size": 10.3}}}]}